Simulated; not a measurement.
{"formula": "Sc2B3C", "space_group": "Pmm2", "property": "relaxed structure and formation energy", "method": {"name": "r²SCAN", "program": "dft", "known_error": "On alloys and other crystals with few anions or none in our tests, it missed measured formation enthalpies by 0.05 eV per atom and volumes by 1.5% on average. Its competing phases and elements may have used any of our builds. Put on one zero, their energies agreed within 0.13 meV per atom in nine of ten, but about one magnetic run in fifty ended in another state."}, "notes": ["A learned potential took the relaxation's first steps, and DFT finished it. No distortion of lower symmetry was looked for, except any that an order of spins or orbitals brings, so the crystal may be unstable against one.", "The hull is built from a list of measured and predicted phases of these elements, in the same method. Most of those were relaxed by a learned potential and then loosely by DFT, which in a few left the potential's cell as it was.", "In our tests the cohesive energies of 22 transition metals missed by 0.4 eV per atom on average, and a compound carries its elements' errors in proportion.", "The states at the Fermi level are averaged over about 0.1 eV.", "A label such as Sc1 counts that element's sites, in the structure's order.", "The formation energy is relative to hcp Sc (ferromagnetic in r²SCAN, unlike the real metal; the moments lower that metal by about 40 meV per Sc atom), α-rhombohedral B and graphite."], "values": {"formation_energy_eV_per_atom": -0.808, "energy_above_hull_meV_per_atom": 13, "cohesive_energy_eV_per_atom": 6.52, "band_gap_eV": 0.0, "states_at_fermi_level_per_eV_per_atom": 0.22, "unenhanced_sommerfeld_coefficient_mJ_per_K2_per_mol_of_atoms": 0.51, "density_g_per_cm3": 3.94, "volume_Å3_per_atom": 9.45, "magnetic_order": "none", "dimensions_of_bonding": 3, "is_polar": true, "nearest_neighbours_Å": {"B–C": 1.7, "B–B": 1.76, "Sc–B": 2.47}, "neighbours": {"Sc1": "8 B (2 at 2.47 and 6 at 2.49 Å), 4 C at 2.48 Å and 8 Sc (6 at 3.01 to 3.06 and 2 at 3.56 Å)", "Sc2": "10 B (4 at 2.50, 4 at 2.51 and 2 at 2.53 Å), 2 C at 2.50 Å and 8 Sc (6 at 3.01 to 3.06 and 2 at 3.56 Å)", "B1": "2 C at 1.75 Å, 1 B at 1.80 Å and 6 Sc (2 at 2.47 and 4 at 2.50 Å)", "B2": "3 B (2 at 1.76 and 1 at 1.80 Å) and 6 Sc (2 at 2.49 and 4 at 2.51 Å)", "B3": "1 C at 1.70 Å, 2 B at 1.76 Å and 6 Sc (4 at 2.49 and 2 at 2.53 Å)", "C": "3 B (1 at 1.70 and 2 at 1.75 Å) and 6 Sc (4 at 2.48 and 2 at 2.50 Å)"}, "lowest_mixture_of_other_formulas": [{"formula": "ScB2", "space_group": "P6/mmm", "share_of_atoms": 0.667, "formation_energy_eV_per_atom": -0.903, "structure_is_from": "the Materials Project"}, {"formula": "Sc2BC2", "space_group": "I4/mmm", "share_of_atoms": 0.278, "formation_energy_eV_per_atom": -0.705, "structure_is_from": "the Materials Project"}, {"formula": "C", "share_of_atoms": 0.056}], "energy_above_that_mixture_meV_per_atom": -11}, "structure": {"cell": {"a": 3.033, "b": 3.556, "c": 5.256}, "sites": [["Sc", "1a", 0, 0, 0], ["Sc", "1c", 0.5, 0, 0.4943], ["B", "1b", 0, 0.5, 0.3262], ["B", "1b", 0, 0.5, 0.6679], ["B", "1d", 0.5, 0.5, 0.837], ["C", "1d", 0.5, 0.5, 0.1597]], "relaxed_in": "r²SCAN", "before_relaxation": {"source": "a calculated one from the Open Quantum Materials Database", "space_group": "Pmm2", "cell": {"a": 3.035, "b": 3.555, "c": 5.26}, "sites": [["Sc", "1a", 0, 0, 0], ["Sc", "1c", 0.5, 0, 0.4951], ["B", "1b", 0, 0.5, 0.326], ["B", "1b", 0, 0.5, 0.6677], ["B", "1d", 0.5, 0.5, 0.8377], ["C", "1d", 0.5, 0.5, 0.1602]]}}, "notes_on_the_results": {"notes": ["Through its 4 C, Sc1 shares edges with 6 Sc, and corners with 8 Sc (Sc–C–Sc 138 to 140°). Through its 2 C, Sc2 shares edges with 2 Sc, and corners with 6 Sc (Sc–C–Sc 91 to 138°). That count leaves out B.", "The crystal lies 13 meV per atom above another structure of this formula, one from our own calculations in space group Fmmm. That structure has a formation energy of −0.821 eV per atom and 9.5 Å³ per atom, and is listed with 12 atoms in its primitive cell. On its own mesh of k-points, that structure's gap is zero in r²SCAN.", "The relaxed crystal is itself among the listed phases, one from OQMD.", "No lower state came from starting with parallel spins."]}, "run_times": {"relaxation_and_ground_state": ["The learned potential PET-MAD, first guess at the structure, which DFT may not use (6 atoms): 16 s on 4 vCPUs (AMD EPYC).", "r²SCAN single point, 5 runs (6 atoms): from 6 s (560 k-points, light settings) to 12 s (1,512 k-points) on 4 vCPUs (AMD EPYC), summing to 46 s.", "r²SCAN relaxation (6 atoms, 630 k-points, 6 steps): 13 s on 4 vCPUs (AMD EPYC).", "r²SCAN relaxation (6 atoms, 1,512 k-points, 5 steps): 11 s on 16 vCPUs (AMD EPYC).", "r²SCAN single point with band energies (6 atoms, 756 k-points, bands at 590 k-points): 6 s on 16 vCPUs (AMD EPYC).", "Together these used 9.5 vCPU-minutes."]}}